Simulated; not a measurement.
{"formula": "Y8ZnTe4S3", "space_group": "R-3m", "property": "band gap", "method": {"name": "HSE06, without phonons or spin–orbit coupling", "program": "dft", "known_error": "In our tests HSE06 closed several narrow gaps, of up to 0.3 eV, and an optical one of 0.75 eV. A zero can also be false where the real crystal has a lower symmetry."}, "notes": ["The calculation keeps the crystal's symmetry, so it could miss a gap that needs orbitals or charges to order, or atoms to pair."], "structure": {"cell": {"a": 8.197, "c": 20.909}, "sites": [["Y", "6c", 0, 0, 0.2643], ["Y", "18h", 0.1671, 0.8329, 0.5952], ["Zn", "3a", 0, 0, 0], ["Te", "3b", 0, 0, 0.5], ["Te", "9d", 0.5, 0, 0.5], ["S", "9e", 0.5, 0, 0]], "relaxed_in": "r²SCAN+rVV10", "starting_structure": "a calculated one from the Alexandria database"}, "values": {"band_gap_eV": 0.0, "band_gap_with_spin_orbit_eV": null}, "ground_state": {"method": "r²SCAN+rVV10", "program": "dft", "energy_above_hull_meV_per_atom": 34, "band_gap_eV": 0.0, "band_gap_with_spin_orbit_eV": 0.0, "magnetic_order": "none"}, "notes_on_the_results": {"notes": ["HSE06 with spin–orbit coupling wasn't run, since so plain a metal would have no gap with it either."]}, "run_times": {"this_property": ["HSE06 single point with band energies (16 atoms, 50 k-points, bands at 8 k-points): 42 s on 16 vCPUs (AMD EPYC)."]}}